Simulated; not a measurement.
{"formula": "CaCdO2", "space_group": "P4/mmm", "property": "relaxed structure and formation energy", "method": {"name": "r²SCAN", "program": "dft", "known_error": "On oxides and halides in our tests, it missed measured formation enthalpies by 0.07 eV per atom and volumes by 1% on average. Its competing phases and elements may have used any of our builds. Put on one zero, their energies agreed within 0.13 meV per atom in nine of ten, but about one magnetic run in fifty ended in another state."}, "notes": ["A learned potential took the relaxation's first steps, and DFT finished it. No distortion of lower symmetry was looked for, except any that an order of spins or orbitals brings, so the crystal may be unstable against one.", "The hull is built from a list of measured and predicted phases of these elements, in the same method. Most of those were relaxed by a learned potential and then loosely by DFT, which in a few left the potential's cell as it was.", "A label such as O1 counts that element's sites, in the structure's order.", "The formation energy is relative to fcc Ca, hcp Cd and O₂ molecules.", "The relaxed crystal is itself among the listed phases, one from the Materials Project.", "The gap of an oxide of Zn, Cd, In or tetravalent Sn in r²SCAN is often half the real one."], "structure": {"cell": {"a": 3.358, "c": 4.737}, "sites": [["Ca", "1a", 0, 0, 0], ["Cd", "1d", 0.5, 0.5, 0.5], ["O", "1b", 0, 0, 0.5], ["O", "1c", 0.5, 0.5, 0]], "relaxed_in": "r²SCAN", "before_relaxation": {"source": "a calculated one from the Materials Project", "space_group": "P4/mmm", "cell": {"a": 3.368, "c": 4.75}, "sites": [["Ca", "1a", 0, 0, 0], ["Cd", "1d", 0.5, 0.5, 0.5], ["O", "1b", 0, 0, 0.5], ["O", "1c", 0.5, 0.5, 0]]}}, "values": {"formation_energy_eV_per_atom": -2.252, "energy_above_hull_meV_per_atom": 2, "cohesive_energy_eV_per_atom": 4.46, "band_gap_eV": 1.01, "gap_is_direct": false, "least_direct_gap_eV": 1.86, "density_g_per_cm3": 5.74, "volume_Å3_per_atom": 13.35, "magnetic_order": "none", "dimensions_of_bonding": 3, "is_polar": false, "nearest_neighbours_Å": {"Ca–O": 2.37, "Cd–O": 2.37}, "neighbours": {"Ca": "6 O at 2.37 Å [CaO₆ octahedron]", "Cd": "6 O at 2.37 Å [CdO₆ octahedron]", "O1": "2 Ca at 2.37 Å and 4 Cd at 2.37 Å", "O2": "2 Cd at 2.37 Å and 4 Ca at 2.37 Å"}, "shortest_distances_of_other_pairs_Å": {"Ca–Cd": 3.35, "Ca–Ca": 3.36, "Cd–Cd": 3.36}, "lowest_mixture_of_other_formulas": [{"formula": "Ca3Cd2O5", "space_group": "C2/m", "share_of_atoms": 0.5, "formation_energy_eV_per_atom": -2.449, "structure_is_from": "OQMD"}, {"formula": "Ca2Cd3O5", "space_group": "C2/m", "share_of_atoms": 0.5, "formation_energy_eV_per_atom": -2.057, "structure_is_from": "OQMD"}], "energy_above_that_mixture_meV_per_atom": 2}, "measured": ["Measured on Cd0.5Ca0.5O (alloy, Fm-3m): optical gap 2.83 eV."], "notes_on_the_results": {"notes": ["Through its 6 O, Ca shares edges with 4 Ca and 8 Cd, and corners with 6 Ca (Ca–O–Ca 180°). Through its 6 O, Cd shares edges with 8 Ca and 4 Cd, and corners with 6 Cd (Cd–O–Cd 180°).", "Another structure of this formula, one from OQMD in space group Pmmn, lies 2 meV per atom below the crystal, which counts as a tie, and has nearly the same volume.", "No moments survive from a start with parallel spins.", "The band gap is indirect, from R to Γ. The least direct gap lies at Γ."]}, "run_times": {"relaxation_and_ground_state": ["r²SCAN single point, 2 runs (4 atoms): 4 s (720 k-points) and 8 s (245 k-points, spin-polarised) on 4 vCPUs.", "r²SCAN relaxation (4 atoms, 245 k-points, 4 steps): 5 s on 4 vCPUs (Intel Xeon 6975P-C).", "r²SCAN single point with band energies, 2 runs (4 atoms, 245 k-points): 2 s (bands at 7 k-points) and 5 s (bands at 101 k-points) on 4 vCPUs (Intel Xeon 6975P-C).", "Together these used 96 vCPU-seconds."]}}